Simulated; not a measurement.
{"formula": "Ba2BiMgS5", "space_group": "Cmc2_1", "property": "relaxed structure and formation energy", "method": {"name": "r²SCAN+rVV10", "program": "dft"}, "notes": ["A learned potential took the relaxation's first steps, and DFT finished it. No distortion of lower symmetry was looked for, except any that an order of spins or orbitals brings, so the crystal may be unstable against one.", "The values with spin–orbit coupling rest on a further run, with no atom moved. All the others leave it out. In our tests on four compounds of Pb, formation energies lay 0.12 eV per atom below measured enthalpies on average without the coupling, and 0.03 below with it.", "The hull is built from a list of measured and predicted phases of these elements, in the same method. Most of those were relaxed by a learned potential and then loosely by DFT, which in a few left the potential's cell as it was.", "Without spin–orbit coupling, which lowers free atoms of Tl, Pb, Bi and Po, the cohesive energy is too high.", "The states at the Fermi level are averaged over about 0.1 eV.", "A label such as Ba1 counts that element's sites, in the structure's order.", "Our list of phases has no other structure of this formula, so none was compared."], "structure": {"cell": {"a": 4.21, "b": 17.9, "c": 12.647}, "sites": [["Ba", "4a", 0, 0.1025, 0], ["Ba", "4a", 0, 0.1269, 0.3792], ["Bi", "4a", 0, 0.2172, 0.664], ["Mg", "4a", 0, 0.4415, 0.2345], ["S", "4a", 0, 0.0612, 0.6367], ["S", "4a", 0, 0.2774, 0.0206], ["S", "4a", 0, 0.3064, 0.3082], ["S", "4a", 0, 0.3637, 0.6867], ["S", "4a", 0, 0.4977, 0.9013]], "relaxed_in": "r²SCAN+rVV10", "before_relaxation": {"source": "a calculated one from the Alexandria database", "space_group": "Cmc2_1", "cell": {"a": 4.247, "b": 18.14, "c": 12.906}, "sites": [["Ba", "4a", 0, 0.0998, 0], ["Ba", "4a", 0, 0.1271, 0.3743], ["Bi", "4a", 0, 0.2188, 0.6571], ["Mg", "4a", 0, 0.4383, 0.2294], ["S", "4a", 0, 0.0638, 0.6313], ["S", "4a", 0, 0.2743, 0.0137], ["S", "4a", 0, 0.3047, 0.2989], ["S", "4a", 0, 0.3654, 0.6833], ["S", "4a", 0, 0.4988, 0.8929]]}}, "values": {"formation_energy_eV_per_atom": -1.527, "energy_above_hull_meV_per_atom": 100, "cohesive_energy_eV_per_atom": 4.22, "band_gap_eV": 0.0, "states_at_fermi_level_per_eV_per_atom": 0.51, "unenhanced_sommerfeld_coefficient_mJ_per_K2_per_mol_of_atoms": 1.2, "density_g_per_cm3": 4.66, "volume_Å3_per_atom": 26.47, "magnetic_order": "none", "formation_energy_with_spin_orbit_eV_per_atom": -1.49, "band_gap_with_spin_orbit_eV": 0.0, "states_at_fermi_level_with_spin_orbit_per_eV_per_atom": 0.5, "dimensions_of_bonding": 3, "is_polar": true, "nearest_neighbours_Å": {"Mg–S": 2.37, "Bi–S": 2.64, "Ba–S": 3.08}, "neighbours": {"Ba1": "8 S at 3.08 to 3.60 Å", "Ba2": "8 S at 3.08 to 3.46 Å", "Bi": "6 S at 2.64 to 2.82 Å [BiS₆ octahedron, angles 82 to 98°]", "Mg": "4 S (1 at 2.37, 2 at 2.44 and 1 at 2.59 Å) [MgS₄, with angles of 96, 99, 117 and 119°]", "S1": "2 Mg at 2.44 Å (119° apart), 1 Bi at 2.81 Å and 2 Ba at 3.40 and 3.46 Å", "S2": "2 Bi at 2.78 Å (98° apart) and 3 Ba (1 at 3.14 and 2 at 3.25 Å)", "S3": "1 Mg at 2.59 Å, 2 Bi at 2.82 Å and 3 Ba (1 at 3.34 and 2 at 3.60 Å)", "S4": "1 Bi at 2.64 Å and 4 Ba at 3.22 Å", "S5": "1 Mg at 2.37 Å and 4 Ba at 3.08 Å"}, "shortest_distances_of_other_pairs_Å": {"Bi–Mg": 3.65, "Ba–Bi": 3.95}, "lowest_mixture_of_other_formulas": [{"formula": "Ba3Bi2S7", "space_group": "C2/m", "share_of_atoms": 0.667, "formation_energy_eV_per_atom": -1.465, "structure_is_by_analogy": true}, {"formula": "MgS", "space_group": "Fm-3m", "share_of_atoms": 0.222, "formation_energy_eV_per_atom": -1.699, "structure_is_from": "the Materials Project"}, {"formula": "BaS", "space_group": "Fm-3m", "share_of_atoms": 0.111, "formation_energy_eV_per_atom": -2.448, "structure_is_from": "the Materials Project"}], "energy_above_that_mixture_meV_per_atom": 100}, "notes_on_the_results": {"notes": ["Through its 8 S, Ba1 shares faces with 3 Ba, edges with 3 Ba, 3 Bi and 2 Mg, and corners with 4 Ba, 3 Bi and 2 Mg. Through its 8 S, Ba2 shares faces with 3 Ba and 1 Bi, edges with 3 Ba and 2 Bi, and corners with 4 Ba, 2 Bi and 5 Mg. Through its 6 S, Bi shares a face with 1 Ba, edges with 5 Ba, 2 Bi and 2 Mg, and corners with 5 Ba. Through its 4 S, Mg shares edges with 2 Ba and 2 Bi, and corners with 7 Ba and 2 Mg (Mg–S–Mg 119°).", "The formation energy is relative to bcc Ba, rhombohedral Bi, hcp Mg and orthorhombic S₈.", "No moments survive from a start with parallel spins. The first, coarse run had moments, which died in the relaxation."], "on_the_method": {"known_error": "On compounds with a large volume per atom in our tests, it missed measured formation enthalpies by 0.06 eV per atom and volumes by 1.7% on average. Its competing phases and elements may have used any of our builds. Put on one zero, their energies agreed within 0.13 meV per atom in nine of ten, but about one magnetic run in fifty ended in another state."}}, "run_times": {"relaxation_and_ground_state": ["The learned potential PET-MAD, first guess at the structure, which DFT may not use (18 atoms): 14 s on 4 vCPUs (AMD EPYC).", "r²SCAN+rVV10 single point (18 atoms, 20 k-points, spin-polarised): 28 s on 4 vCPUs (Intel Xeon).", "r²SCAN+rVV10 single point, 3 runs (18 atoms): from 6 s (80 k-points, light settings) to 24 s (180 k-points) on 16 vCPUs, summing to 52 s.", "r²SCAN+rVV10 relaxation, 2 runs (18 atoms, 80 k-points, spin-polarised, 6 steps): 31 to 39 s each on 16 vCPUs (AMD EPYC).", "r²SCAN+rVV10 single point with band energies (18 atoms, 120 k-points, bands at 118 k-points): 47 s on 16 vCPUs (Intel Xeon).", "r²SCAN+rVV10 single point with density of states (18 atoms, 81 k-points, 648-point k-mesh for the density of states): 25 s on 16 vCPUs (Intel Xeon).", "r²SCAN+rVV10+SOC single point with density of states (18 atoms, 81 k-points, 648-point k-mesh for the density of states): 3.0 min on 16 vCPUs (Intel Xeon).", "Together these used 1.7 vCPU-hours."]}}